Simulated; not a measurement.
{"title": "Co-reactant's ligand exchange, on α-cristobalite SiO₂(101) with 4.9 single silanols per nm²: first GaEt₃ binds at O–H and loses Et as C₂H₆; and in this step NH₃ replaces the grafted group's Et with NH₂, releasing C₂H₆", "sort": "co-reactant's ligand exchange", "process": "Steps of this sort occur in a co-reactant's half-cycle of atomic layer deposition. These molecules and this surface are one of many combinations that were calculated for comparison, and need not be a working process.", "equation": "O–GaEt₂* + NH₃ → O–GaEt(NH₂)* + C₂H₆", "notation": "A star marks what is bound to the surface. The atoms before a grafted atom count the surface's hydrogens that its ligands have taken, and it may be bonded to more. Et is ethyl.", "surface": "α-cristobalite SiO₂(101) with 4.9 single silanols per nm², carrying the product of O–H* + GaEt₃ → O–GaEt₂* + C₂H₆. Its Ga atom is bonded to one O and one OH of the face's own", "molecules": ["GaEt₃, triethylgallium (TEGa)", "NH₃, ammonia", "C₂H₆, ethane"], "series": [{"series": "on several surfaces: first GaEt₃ binds at X–H and loses Et as C₂H₆; and in this step NH₃ replaces the grafted group's Et with NH₂, releasing C₂H₆", "what_changes": "the surface", "here": "α-cristobalite SiO₂(101) with 4.9 single silanols per nm²"}, {"series": "on α-cristobalite SiO₂(101) with 4.9 single silanols per nm²: first MEt₃ binds at O–H and loses Et as C₂H₆; and in this step NH₃ replaces the grafted group's Et with NH₂, releasing C₂H₆", "what_changes": "the central atom M", "here": "Ga"}, {"series": "on α-cristobalite SiO₂(101) with 4.9 single silanols per nm²: first GaL₃ binds at O–H and loses L as HL; and in this step NH₃ replaces the grafted group's L with NH₂, releasing HL", "what_changes": "the ligand L", "here": "Et"}, {"series": "on α-cristobalite SiO₂(101) with 4.9 single silanols per nm²: first GaEt₃ binds at O–H and loses Et as C₂H₆; and in this step HY replaces the grafted group's Et with Y, releasing C₂H₆", "what_changes": "the molecule HY", "here": "NH₃"}], "method": {"slab": "The slab was cut from the bulk crystal, with two sheets of tetrahedra. Its lowest layers are held at the bulk's places, and their cut bonds are capped with H. Its top was annealed with the learned potential PET-MAD-S 1.6, and r²SCAN+rVV10 then chose among several forms. The cell has r²SCAN+rVV10's own lattice constants. For this record DFT relaxed all but the 40 held atoms of the slab's 126 (GaSi₃₂C₄H₂₅O₆₄), in a periodic cell of 12.86 by 12.86 Å at 99° (1.63 nm²) that is 25 Å high.", "dft": "Plane-wave PAW DFT in our DFT code, with a cutoff of 540 eV (around which the plane waves fade out), the Γ point alone, Gaussian smearing of 0.01 eV and a dipole correction. Each gas is one molecule in a box, at the same cutoff. Structures were converged on r²SCAN+rVV10's own forces, to 0.03 eV/Å unless a doubt says otherwise, by our optimiser, in which a learned potential only chooses the next point. Each energy is then a single point with a search for lower electronic states, magnetic ones included. The values in HSE06-D3(BJ), rev-vdW-DF2, RPBE and ωB97M-V are such single points on r²SCAN+rVV10's structures, and not those methods' own minima or saddles. RPBE has no dispersion term, so can put a state that dispersion binds, as it does a large adsorbed molecule, far too high.", "search": "Paths were searched with the potential PET-MAD (PET-MAD-S 1.6, learned from r²SCAN without spin), with D3(BJ) added. From 6 choices of reacting atoms it relaxed 209 poses with the bonds half made, tried to climb from 32 of them to saddles, and drove the bonds from 20 other starts, and found 36 paths, repeats included. The choices were of these sorts: at the grafted Ga, with the molecule's hydrogen going straight to the Et; at the grafted Ga, with the molecule's proton passed on by an OH bonded to one Si; at the grafted Ga, with the molecule's proton passed on by an OH bonded to one Ga and one Si. A second learned potential made 166 further searches for saddles and relaxed 200 poses of the adsorbed gas. 4 of the lowest paths were then tried in DFT. The record gives one that runs downhill from the gas if there is one, and otherwise the lowest, preferring those without side reactions. Each saddle has a negative curvature in DFT, and was followed down on both sides. A lower path, or another reaction altogether, may exist. Any barrier between the gas and the path's start wasn't searched for in DFT.", "clusters": "A value “on a cluster” is the slab's in ωB97M-V, plus the named method's less ωB97M-V's on C3H16GaNO2Si, which is cut from each structure around the reacting atoms, with H on its 5 cut bonds. A gas is its own cluster. Those runs are our DFT code's, all-electron and scalar-relativistic, with the functionals in x2c-TZVPPall with added diffuse functions, and with no counterpoise correction. CCSD(T) is on restricted Hartree–Fock orbitals, with a frozen core and frozen natural orbitals, in x2c-TZVPPall, and MP2 adds the step to x2c-QZVPPall with diffuse functions, without extrapolating. Whatever the cluster leaves out, such as most of a molecule's binding by dispersion, stays the hybrid's. As a test of the cut, the change from r²SCAN+rVV10 to ωB97M-V in the barrier differs by 0.02 eV between cluster and slab, or 2% of that value.", "zero_point_terms": "They are harmonic, from the vibrations of 19 atoms at and around the reacting bonds, with all the others held. Each is for r²SCAN+rVV10's own states, and needn't suit a method whose value is between others.", "warnings": "The optimiser's points go through the program's interface for dynamics, which can warn of a trajectory's energy whenever the search jumps to an unrelated structure. A real change of electronic state at a given structure shows against its single point, and is then listed as a doubt."}, "known_errors": ["This sort of step missed our check against measurements. Against 4 measured apparent activation energies, of silanes with silica's OH and of water with Al–CH₃, with zero-point terms added, r²SCAN+rVV10 was off by 0.27 eV on average (31% of their mean size), and too low in 2. On the same structures the error was 0.26 eV (30%) in HSE06-D3(BJ), 0.28 eV (33%) in rev-vdW-DF2, 0.48 eV (56%) in RPBE. Of 5 differences over 0.3 eV between those cases, r²SCAN+rVV10 had the right sign in 3, and was off by 0.45 eV (55%) on average. One reference was measured in supercritical CO₂, and one is our slope through two measured rates. No barrier of a metal precursor, or on a nitride, was checked. As a rough test of energies, one molecule's ligand exchanges in r²SCAN+rVV10 released this share of a whole cycle's measured heat, which includes the film's condensation: 72% for Al₂O₃.", "In 97 random steps of this kind, searched with one potential, a second search with twice the tries found a path more than 0.1 eV lower, or one with no barrier, in 16, where barriers averaged 0.9 eV. Three slower ones hadn't ended, and neither search can find a mechanism that wasn't among its routes.", "On our structures, mostly of non-metals, VASP's single points repeated 133 of r²SCAN+rVV10's barriers to 0.008 eV on average (1% of their mean size), and 159 reaction energies to 0.012 eV (1%). A finer k-mesh moved such values by under 0.01 eV on average (under 1%), and by 0.17 eV at most.", "Energies are electronic ones, extrapolated to no smearing, with no zero-point, thermal or entropy terms and no spin–orbit coupling. They hold for this slab and coverage, and the slab's size wasn't varied for this case."], "reacting_bonds": {"site_and_mechanism": "at the grafted Ga, with the molecule's proton passed on by an OH bonded to one Ga and one Si", "bonds_to_form": ["Ga112–N127", "H128–O104", "H108–C121"], "bonds_to_break": ["N127–H128", "O104–H108", "Ga112–C121"]}, "outcome": "One saddle was found on the path.", "values": [{"quantity": "barrier", "definition": "The energy of the saddle less that of the path's start.", "eV": {"r²SCAN+rVV10": 1.15, "CCSD(T) on a cluster": 1.4, "HSE06-D3(BJ)": 1.27, "rev-vdW-DF2": 1.14, "RPBE": 1.34, "ωB97M-V": 1.37}, "agreement": "The slab's 4 methods with dispersion span 0.23 eV, or 20% of r²SCAN+rVV10's value.", "zero_point_term_to_add_eV": {"r²SCAN+rVV10": -0.1}}, {"quantity": "saddle's energy from the gas", "definition": "The energy of the saddle less that of the reactants apart. It's negative where the saddle lies below the gas's level.", "eV": {"r²SCAN+rVV10": 0.15, "CCSD(T) on a cluster": 0.41, "HSE06-D3(BJ)": 0.24, "rev-vdW-DF2": 0.22, "RPBE": 0.61, "ωB97M-V": 0.42}, "agreement": "The slab's 4 methods with dispersion agree on the sign, and span 0.27 eV, or 180% of r²SCAN+rVV10's value. RPBE, without dispersion, has the same sign as r²SCAN+rVV10.", "zero_point_term_to_add_eV": {"r²SCAN+rVV10": 0.0}}, {"quantity": "reverse barrier", "definition": "The energy of the saddle less that of the path's end.", "eV": {"r²SCAN+rVV10": 0.85, "CCSD(T) on a cluster": 1.05, "HSE06-D3(BJ)": 0.94, "rev-vdW-DF2": 0.86, "RPBE": 1.14, "ωB97M-V": 1.04}, "agreement": "The slab's 4 methods with dispersion span 0.19 eV, or 22% of r²SCAN+rVV10's value.", "zero_point_term_to_add_eV": {"r²SCAN+rVV10": -0.06}}, {"quantity": "adsorption energy", "definition": "The energy of the path's start less that of the reactants apart. It's negative where the gas binds. The value includes a change of the surface's own, in which O104–Ga112 parted. Only places near the reacting sites were searched.", "eV": {"r²SCAN+rVV10": -1.01, "CCSD(T) on a cluster": -0.99, "HSE06-D3(BJ)": -1.03, "rev-vdW-DF2": -0.92, "RPBE": -0.73, "ωB97M-V": -0.95}, "agreement": "The slab's 4 methods with dispersion agree on the sign, and span 0.11 eV, or 11% of r²SCAN+rVV10's value. RPBE, without dispersion, has the same sign as r²SCAN+rVV10.", "zero_point_term_to_add_eV": {"r²SCAN+rVV10": 0.1}}, {"quantity": "reaction energy", "definition": "The energy of the products apart less that of the reactants apart. It's negative where the step releases energy. The surface after was relaxed from this path's end, and may not be in its lowest form.", "eV": {"r²SCAN+rVV10": -0.36, "CCSD(T) on a cluster": -0.32, "HSE06-D3(BJ)": -0.4, "rev-vdW-DF2": -0.4, "RPBE": -0.79, "ωB97M-V": -0.28}, "agreement": "The slab's 4 methods with dispersion agree on the sign, and span 0.12 eV, or 33% of r²SCAN+rVV10's value. RPBE, without dispersion, has the same sign as r²SCAN+rVV10.", "zero_point_term_to_add_eV": {"r²SCAN+rVV10": 0.02}}, {"quantity": "reaction energy to the lowest product found", "definition": "The same equation's energy, to the lowest product of a separate search over sites and conformers, which a learned potential proposed and DFT relaxed. No path to that product was calculated. This case's series take this value. Its route or site, before it relaxed: at the grafted Ga, with the molecule's proton passed on by an OH bonded to one Si. In it O97 is bonded to H128 and Si73; Ga112 is bonded to O98, N127, C121 and O104; N127 is bonded to H129, H130 and Ga112; H128 is bonded to O97.", "eV": {"r²SCAN+rVV10": -0.85, "HSE06-D3(BJ)": -0.79, "rev-vdW-DF2": -0.78, "RPBE": -0.91, "ωB97M-V": -0.72}, "agreement": "The slab's 4 methods with dispersion agree on the sign, and span 0.13 eV, or 15% of r²SCAN+rVV10's value. RPBE, without dispersion, has the same sign as r²SCAN+rVV10."}, {"quantity": "reaction energy before anything leaves", "definition": "The energy of the path's end less that of the reactants apart.", "eV": {"r²SCAN+rVV10": -0.7, "CCSD(T) on a cluster": -0.64, "HSE06-D3(BJ)": -0.7, "rev-vdW-DF2": -0.65, "RPBE": -0.53, "ωB97M-V": -0.61}, "agreement": "The slab's 4 methods with dispersion agree on the sign, and span 0.09 eV, or 13% of r²SCAN+rVV10's value. RPBE, without dispersion, has the same sign as r²SCAN+rVV10.", "zero_point_term_to_add_eV": {"r²SCAN+rVV10": 0.06}}, {"quantity": "desorption energy of what leaves", "definition": "The energy of the products apart less that of the path's end. It includes the surface's relaxation afterwards, and no barrier to it was searched for.", "eV": {"r²SCAN+rVV10": 0.33, "CCSD(T) on a cluster": 0.32, "HSE06-D3(BJ)": 0.3, "rev-vdW-DF2": 0.25, "RPBE": -0.26, "ωB97M-V": 0.33}, "agreement": "The slab's 4 methods with dispersion agree on the sign, and span 0.08 eV, or 24% of r²SCAN+rVV10's value. RPBE, without dispersion, has the opposite sign to r²SCAN+rVV10.", "zero_point_term_to_add_eV": {"r²SCAN+rVV10": -0.04}}], "rate_constants": {"about": "log₁₀ of rates in s⁻¹ over one saddle at one site, by harmonic transition-state theory. Each takes its method's energies, and r²SCAN+rVV10's quantum vibrations of the atoms that the zero-point terms cover, with those under 50 cm⁻¹ raised to that. The spread is that of the methods with dispersion. It isn't the whole error, since tunnelling, other paths, anharmonic motion and the other atoms' entropy are left out. None is given where a barrier is too low for the theory, or from a molecule that the method binds by under 3kT. They haven't been checked against measurements, and aren't rates of growth or etching.", "tables": [{"of": "From the gas over the saddle. It's for a free site and an ideal gas at 1 Torr, and holds while adsorbed molecules mostly desorb again. None is given where they would mostly fill the site.", "rates": [{"celsius": 200, "log10_per_second": {"r²SCAN+rVV10": 0.3, "CCSD(T) on a cluster": -2.5, "HSE06-D3(BJ)": -0.7, "rev-vdW-DF2": -0.4, "RPBE": -4.6, "ωB97M-V": -2.6}, "spread_in_decades": 2.9}, {"celsius": 300, "log10_per_second": {"r²SCAN+rVV10": 0.6, "CCSD(T) on a cluster": -1.7, "HSE06-D3(BJ)": -0.3, "rev-vdW-DF2": -0.1, "RPBE": -3.5, "ωB97M-V": -1.9}, "spread_in_decades": 2.5}, {"celsius": 400, "log10_per_second": {"r²SCAN+rVV10": 0.8, "CCSD(T) on a cluster": -1.2, "HSE06-D3(BJ)": 0.1, "rev-vdW-DF2": 0.2, "RPBE": -2.7, "ωB97M-V": -1.3}, "spread_in_decades": 2.1}]}, {"of": "From the path's start over the saddle. The molecule can desorb instead, so this doesn't rank gases by how readily they react.", "rates": [{"celsius": 100, "log10_per_second": {"r²SCAN+rVV10": -2.1, "CCSD(T) on a cluster": -5.4, "HSE06-D3(BJ)": -3.7, "rev-vdW-DF2": -1.9, "RPBE": -4.7, "ωB97M-V": -5.1}, "spread_in_decades": 3.5}, {"celsius": 200, "log10_per_second": {"r²SCAN+rVV10": 0.8, "CCSD(T) on a cluster": -1.8, "HSE06-D3(BJ)": -0.4, "rev-vdW-DF2": 1.0, "RPBE": -1.2, "ωB97M-V": -1.5}, "spread_in_decades": 2.8}, {"celsius": 300, "log10_per_second": {"r²SCAN+rVV10": 2.8, "CCSD(T) on a cluster": 0.6, "HSE06-D3(BJ)": 1.7, "rev-vdW-DF2": 2.9, "RPBE": 1.1, "ωB97M-V": 0.8}, "spread_in_decades": 2.3}, {"celsius": 400, "log10_per_second": {"r²SCAN+rVV10": 4.1, "CCSD(T) on a cluster": 2.3, "HSE06-D3(BJ)": 3.2, "rev-vdW-DF2": 4.3, "RPBE": 2.7, "ωB97M-V": 2.5}, "spread_in_decades": 2.0}]}, {"of": "Backwards from the path's end over the saddle. The molecule can desorb instead, so this doesn't rank gases by how readily they react.", "rates": [{"celsius": 100, "log10_per_second": {"r²SCAN+rVV10": 0.9, "CCSD(T) on a cluster": -1.9, "HSE06-D3(BJ)": -0.4, "rev-vdW-DF2": 0.6, "RPBE": null, "ωB97M-V": -1.7}, "spread_in_decades": 2.8}, {"celsius": 200, "log10_per_second": {"r²SCAN+rVV10": 3.1, "CCSD(T) on a cluster": 0.9, "HSE06-D3(BJ)": 2.1, "rev-vdW-DF2": 2.9, "RPBE": null, "ωB97M-V": 1.0}, "spread_in_decades": 2.2}, {"celsius": 300, "log10_per_second": {"r²SCAN+rVV10": 4.5, "CCSD(T) on a cluster": 2.7, "HSE06-D3(BJ)": 3.7, "rev-vdW-DF2": 4.4, "RPBE": null, "ωB97M-V": 2.8}, "spread_in_decades": 1.8}, {"celsius": 400, "log10_per_second": {"r²SCAN+rVV10": 5.5, "CCSD(T) on a cluster": 4.0, "HSE06-D3(BJ)": 4.8, "rev-vdW-DF2": 5.4, "RPBE": null, "ωB97M-V": 4.1}, "spread_in_decades": 1.5}]}]}, "states": {"about": "All of these are r²SCAN+rVV10's, unless a key names another method. An atom's number is its place in the cell, and a bonded neighbour is any atom within about 1.3 times the sum of the covalent radii, which at a saddle can be a mere contact. Energies count from the surface before the step, with any arriving gas far away. An imaginary wavenumber is from DFT's curvature along a direction that the optimiser's model gave, so its size is a lower limit. Stiff vibrations are the harmonic ones above 1300 cm⁻¹, of the atoms around the reacting bonds alone. A slab's gap and edges are those of the whole thin slab at its k-points, surface states and underside included, so they aren't the material's own. Where a molecule has no bound empty level, its LUMO is a state of its box. The dipole is the whole cell's, and is positive where its positive end is on top.", "in_order": [{"state": "the surface before the step", "is": "a minimum", "lengths_Å": {"H108–C121": 3.9, "O104–H108": 0.97, "Ga112–C121": 1.96}, "bonded_neighbours_Å": {"O104": "H108 0.97, Si81 1.66, Ga112 2.25", "H108": "O104 0.97", "Ga112": "O98 1.89, O104 2.25, C114 1.96, C121 1.96", "C121": "H125 1.09, H126 1.09, C120 1.53, Ga112 1.96"}, "bader_charges_e": {"O104": -1.45, "H108": 0.64, "Ga112": 1.49, "C121": -0.36}, "gap_eV": {"r²SCAN+rVV10": 4.68, "HSE06-D3(BJ)": 5.46}, "band_edges_from_the_vacuum_eV": {"r²SCAN+rVV10": {"highest_filled": -6.14, "lowest_empty": -1.46}, "HSE06-D3(BJ)": {"highest_filled": -6.71, "lowest_empty": -1.25}}, "dipole_e_Å": 0.04}, {"state": "the arriving gas", "is": "a molecule of NH₃", "lengths_Å": {"N127–H128": 1.01}, "stiff_vibrations_per_cm": [1670, 1671, 3475, 3592, 3594], "bonded_neighbours_Å": {"N127": "H130 1.01, H128 1.01, H129 1.01", "H128": "N127 1.01"}, "bader_charges_e": {"N127": -1.05, "H128": 0.35}, "homo_lumo_gap_eV": {"r²SCAN+rVV10": 6.23, "HSE06-D3(BJ)": 6.76}}, {"state": "the path's start", "is": "a minimum", "energy_eV": -1.01, "lengths_Å": {"Ga112–N127": 2.08, "H128–O104": 2.01, "H108–C121": 3.67, "N127–H128": 1.02, "O104–H108": 0.96, "Ga112–C121": 1.97}, "bonded_neighbours_Å": {"O104": "H108 0.96, Si81 1.63", "H108": "O104 0.96", "Ga112": "O98 1.90, C114 1.97, C121 1.97, N127 2.08", "C121": "H126 1.09, H125 1.10, C120 1.53, Ga112 1.97", "N127": "H129 1.01, H130 1.02, H128 1.02, Ga112 2.08", "H128": "N127 1.02"}, "bader_charges_e": {"O104": -1.44, "H108": 0.61, "Ga112": 1.5, "C121": -0.35, "N127": -1.14, "H128": 0.46, "sum over the atoms from the gas": 0.13}, "gap_eV": {"r²SCAN+rVV10": 4.6, "HSE06-D3(BJ)": 5.31}, "dipole_e_Å": 0.37, "other_bonds_since_the_reactants": "O104–Ga112 parted"}, {"state": "the saddle", "is": "a saddle", "energy_eV": 0.15, "lengths_Å": {"Ga112–N127": 1.99, "H128–O104": 1.69, "H108–C121": 1.32, "N127–H128": 1.05, "O104–H108": 1.35, "Ga112–C121": 2.19}, "angles_deg": {"H128–N127–Ga112": 102, "C121–Ga112–N127": 106, "N127–H128–O104": 146, "H108–O104–H128": 85, "O104–H108–C121": 163, "Ga112–C121–H108": 68}, "imaginary_wavenumber_per_cm": 953, "bonded_neighbours_Å": {"O104": "Si81 1.58", "H108": "C121 1.32", "Ga112": "O98 1.83, C114 1.95, C121 2.19, N127 1.99", "C121": "H126 1.09, H125 1.10, H108 1.32, C120 1.55, Ga112 2.19", "N127": "H129 1.01, H130 1.02, H128 1.05, Ga112 1.99", "H128": "N127 1.05"}, "bader_charges_e": {"O104": -1.53, "H108": 0.4, "Ga112": 1.61, "C121": -0.41, "N127": -1.2, "H128": 0.53}, "gap_eV": {"r²SCAN+rVV10": 5.28, "HSE06-D3(BJ)": 6.02}, "dipole_e_Å": 0.61, "other_bonds_since_the_reactants": "O104–Ga112 parted"}, {"state": "the path's end", "is": "a minimum", "energy_eV": -0.7, "lengths_Å": {"Ga112–N127": 1.83, "H128–O104": 0.99, "H108–C121": 1.1, "N127–H128": 1.78, "O104–H108": 2.67, "Ga112–C121": 3.25}, "bonded_neighbours_Å": {"O104": "H128 0.99, Si81 1.60", "H108": "C121 1.10", "Ga112": "O98 1.81, N127 1.83, C114 1.94", "C121": "H125 1.09, H126 1.09, H108 1.10, C120 1.52", "N127": "H129 1.01, H130 1.02, Ga112 1.83", "H128": "O104 0.99"}, "bader_charges_e": {"O104": -1.51, "H108": -0.06, "Ga112": 1.57, "C121": 0.04, "N127": -1.31, "H128": 0.64}, "gap_eV": {"r²SCAN+rVV10": 5.56, "HSE06-D3(BJ)": 6.4}, "dipole_e_Å": 0.48, "other_bonds_since_the_reactants": "O104–Ga112 parted"}, {"state": "the surface after the step", "is": "a minimum", "lengths_Å": {"Ga112–N127": 1.82, "H128–O104": 0.99, "N127–H128": 1.82}, "stiff_vibrations_per_cm": [1444, 1565, 3026, 3069, 3260, 3497, 3599], "bonded_neighbours_Å": {"O104": "H128 0.99, Si81 1.60", "Ga112": "O98 1.81, N127 1.82, C114 1.94", "N127": "H129 1.01, H130 1.02, Ga112 1.82", "H128": "O104 0.99"}, "bader_charges_e": {"O104": -1.51, "Ga112": 1.57, "N127": -1.31, "H128": 0.64}, "gap_eV": {"r²SCAN+rVV10": 5.56, "HSE06-D3(BJ)": 6.41}, "band_edges_from_the_vacuum_eV": {"r²SCAN+rVV10": {"highest_filled": -6.88, "lowest_empty": -1.32}, "HSE06-D3(BJ)": {"highest_filled": -7.56, "lowest_empty": -1.14}}, "dipole_e_Å": 0.45, "other_bonds_since_the_reactants": "O104–Ga112 parted"}, {"state": "the leaving gas", "is": "a molecule of C₂H₆", "lengths_Å": {"H108–C121": 1.09}, "bonded_neighbours_Å": {"H108": "C121 1.09", "C121": "H108 1.09, H126 1.09, H125 1.09, C120 1.52"}, "bader_charges_e": {"H108": -0.02, "C121": 0.06}, "homo_lumo_gap_eV": {"r²SCAN+rVV10": 8.37, "HSE06-D3(BJ)": 8.77}}]}, "structures": {"about": "Positions in Å of the reacting groups and the atoms that hold them, with the vacuum along +z. The slab is periodic in its plane, so two bonded atoms may be printed a cell apart. The minima and saddles are r²SCAN+rVV10's.", "the path's start": "Si81 5.06 12.30 12.77; O98 1.29 11.49 13.76; O104 4.89 11.60 14.24; H108 4.75 12.21 14.97; Ga112 1.15 10.76 15.51; C114 -0.36 9.50 15.59; C120 2.92 12.89 16.60; C121 1.55 12.22 16.77; H122 3.06 13.73 17.29; H123 3.73 12.18 16.80; H124 3.04 13.29 15.59; H125 0.76 12.98 16.64; H126 1.43 11.85 17.79; N127 2.91 9.64 15.37; H128 3.63 10.17 14.88; H129 3.29 9.35 16.26; H130 2.78 8.79 14.82", "the saddle": "Si81 5.01 12.29 12.85; O98 1.34 11.51 13.78; O104 4.74 11.64 14.27; H108 3.83 12.22 15.09; Ga112 2.01 11.24 15.46; C114 0.62 11.17 16.83; C120 4.14 14.17 15.63; C121 3.24 12.97 16.01; H122 4.00 14.98 16.33; H123 5.19 13.88 15.63; H124 3.89 14.53 14.63; H125 2.23 13.39 16.06; H126 3.50 12.62 17.02; N127 3.25 9.71 15.24; H128 4.08 10.18 14.80; H129 3.54 9.20 16.06; H130 2.91 9.04 14.56", "the path's end": "Si81 5.09 12.28 12.84; O98 1.22 11.31 13.83; O104 5.09 11.67 14.32; H108 2.96 12.98 15.27; Ga112 1.66 10.79 15.50; C114 0.42 11.33 16.89; C120 4.20 14.66 15.77; C121 3.23 13.55 16.16; H122 4.49 15.25 16.64; H123 5.10 14.24 15.33; H124 3.75 15.34 15.05; H125 2.31 13.96 16.60; H126 3.68 12.86 16.87; N127 3.26 9.91 15.44; H128 4.42 11.04 14.69; H129 3.61 9.50 16.29; H130 3.41 9.23 14.69"}, "run_times": ["search for the lowest product with the learned potential PET-MAD and D3(BJ), 2 runs (130 to 134 atoms): 718 to 776 s each on 16 vCPUs (AMD EPYC).", "first guesses at the step's saddles with the learned potential PET-MAD and D3(BJ), 2 runs (130 to 134 atoms): 528 to 675 s each on 16 vCPUs (AMD EPYC).", "relaxations with a learned potential, and not DFT, 3 runs (122 to 130 atoms): 42 to 50 s each on one shared H100.", "checks of the proposed structures with the learned potential PET-MAD and D3(BJ), 3 runs (130 to 134 atoms): 34 to 577 s each on 8 vCPUs (AMD EPYC, Intel Xeon).", "r²SCAN+rVV10 relaxation in our DFT code, with the learned potential PET-MAD choosing the steps, 15 runs (112 to 130 atoms): 32 to 152 s each on 16 vCPUs (AMD EPYC, Intel Xeon).", "r²SCAN+rVV10 single point in our DFT code, with a search for lower electronic states, 18 runs (112 to 130 atoms): 43 to 184 s each on 16 vCPUs (AMD EPYC, Intel Xeon).", "r²SCAN+rVV10 relaxation of a molecule in our DFT code, with the learned potential PET-MAD choosing the steps, 4 runs (4 to 22 atoms): 14 to 54 s each on 8 vCPUs (AMD EPYC).", "r²SCAN+rVV10 single point of a molecule in our DFT code, with a search for lower electronic states, 4 runs (4 to 22 atoms): 15 to 48 s each on 8 vCPUs (AMD EPYC).", "search for the step's paths with the learned potential PET-MAD and D3(BJ) (130 atoms): 6,094 s on 16 vCPUs (AMD EPYC).", "searches for saddles and their ends with a learned potential, and not DFT, 3 runs (130 atoms): 35 to 345 s each on one shared H100.", "turning groups about their bonds, with no energies: 3 s on 4 vCPUs (Intel Xeon).", "r²SCAN+rVV10 search for saddles and their ends in our DFT code, with the learned potential PET-MAD choosing the steps (130 atoms): 1,959 s on 16 vCPUs (Intel Xeon).", "rev-vdW-DF2 single point in our DFT code, with a search for lower electronic states, 2 runs (122 to 126 atoms): 52 to 67 s each on 16 vCPUs (AMD EPYC, Intel Xeon).", "RPBE single point in our DFT code, with a search for lower electronic states, 2 runs (122 to 126 atoms): 56 to 69 s each on 16 vCPUs (AMD EPYC).", "HSE06-D3(BJ) single point in our DFT code, with a search for lower electronic states (122 atoms): 22 s on one H100.", "ωB97M-V single point in our DFT code, with a search for lower electronic states (122 atoms): 28 s on one H100.", "rev-vdW-DF2 single point of a molecule in our DFT code, with a search for lower electronic states, 2 runs (4 to 8 atoms): 10 to 12 s each on 8 vCPUs (AMD EPYC).", "RPBE single point of a molecule in our DFT code, with a search for lower electronic states, 2 runs (4 to 8 atoms): 6 to 7 s each on 8 vCPUs (AMD EPYC).", "HSE06-D3(BJ) single point of a molecule in our DFT code, with a search for lower electronic states, 2 runs (4 to 8 atoms): 11 to 16 s each on 8 vCPUs (AMD EPYC).", "ωB97M-V single point of a molecule in our DFT code, with a search for lower electronic states, 2 runs (4 to 8 atoms): 31 to 36 s each on 8 vCPUs (AMD EPYC).", "HSE06-D3(BJ) single point in our DFT code, with a search for lower electronic states (126 atoms): 19 s on one H200.", "ωB97M-V single point in our DFT code, with a search for lower electronic states (126 atoms): 29 s on one H200.", "rev-vdW-DF2 single points on 4 structures in our DFT code, with a search for lower electronic states (130 atoms): 283 s on 16 vCPUs (AMD EPYC).", "RPBE single points on 4 structures in our DFT code, with a search for lower electronic states (130 atoms): 151 s on 16 vCPUs (AMD EPYC).", "HSE06-D3(BJ) single points on 4 structures in our DFT code, with a search for lower electronic states (130 atoms): 57 s on one H100.", "ωB97M-V single points on 4 structures in our DFT code, with a search for lower electronic states (130 atoms): 134 s on one H100.", "r²SCAN+rVV10 force constants by finite differences in our DFT code, 5 runs (122 to 130 atoms): 938 to 1,789 s each on 16 vCPUs (AMD EPYC, Intel Xeon, Intel Xeon 6975P-C).", "r²SCAN+rVV10 force constants by finite differences in our DFT code, 2 runs (4 to 8 atoms): 44 to 102 s each on 8 vCPUs (AMD EPYC).", "single points of a molecule or a capped cluster in HSE06-D3(BJ), ωB97M-V, r²SCAN+rVV10, in a triple-zeta basis, in our DFT code, 7 runs (4 to 24 atoms): 3 to 60 s each on 8 vCPUs (AMD EPYC, Intel Xeon).", "CCSD(T) of a molecule or a capped cluster in a triple-zeta basis, with MP2 in a quadruple-zeta one, in our DFT code, 5 runs (16 to 24 atoms): 55 to 420 s each on 16 vCPUs (AMD EPYC, Intel Xeon, Intel Xeon 6975P-C).", "CCSD(T) of a molecule or a capped cluster in a triple-zeta basis, with MP2 in a quadruple-zeta one, in our DFT code, 2 runs (4 to 8 atoms): 6 to 7 s each on 8 vCPUs (AMD EPYC)."]}